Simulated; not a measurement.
{"step": "HN(CH3)2* → N(CH3)2* + H*", "face": "C54-TiSi₂(111)", "about": "Part of a network of reactions for the thermal atomic layer deposition of TiSi2 on itself. The slab was cut from the crystal at rev-vdW-DF2's lattice (a = 4.805, b = 8.267, c = 8.541 Å), and is 6.9 Å thick, with its lowest 42% of atoms held and Si outermost. In rev-vdW-DF2 it had the lowest surface energy of 26 endings of 9 low-index faces that aren't polar, each in its smallest cell, at chemical potentials midway between those of the film's equilibria with its two neighbouring solids. In rev-vdW-DF2's tests of this slab with Cl, CO and an adatom, a finer k-mesh than the energies' moved an energy of adsorption by up to 0.01 eV (1.1%), a wider cell (where the site was the same) by 0.006 eV (0.5%), and more held layers by 0.04 eV (3.5%), where the percentages are of those energies' mean size. The film is taken to be this form of the crystal, though it may grow in another, or be amorphous.", "method": "Plane-wave PAW DFT in our DFT code. rev-vdW-DF2 made the structures and vibrations, from starts that learned potentials proposed, and r²SCAN+rVV10, optB88-vdW and RPBE are single points on those structures. optB88-vdW is close kin to rev-vdW-DF2, so their agreement shows little, and RPBE has no dispersion, so it binds large fragments too weakly. A star marks what is adsorbed. Each fragment is alone in its cell on a clean face, where a film that grows is crowded and rough. Energies are electronic, with no zero-point energy unless they say so. The slab is Ti24Si48, with its lowest 30 atoms held, in a cell of 1.36 nm² by 25 Å, with a dipole correction. Its k-mesh is 2×2 shifted for structures and 3×3 for energies, which are extrapolated from a Gaussian smearing of 0.2 eV. Each energy had a search for lower electronic states. rev-vdW-DF2's also tested for a magnet, and the other methods have spin only where it found one. Wavenumbers are with the slab held still, so by the reduced mass the stretch of a bond to one of its atoms is too low, by up to about half where that atom is much the lighter. Reactants and products are each at their lowest found, and apart, from runs that aren't among those timed here. Free molecules and solids were relaxed in rev-vdW-DF2 too, in cells and meshes of their own, and each method has one cutoff for them and the slab. Atoms count as bonded within 1.22 times the sum of their covalent radii plus 0.1 Å, and hollows of different stacking aren't told apart.", "search": "The learned potential PET-MAD began 18 scans and 40 guesses with the bonds half made, and refined the lowest, which it also tried at 24 other places. Another learned potential climbed from 32 copies of the lowest tops. DFT tried 4 of the lowest paths, and a lower one may exist. Moves between sites and conformers are taken to be faster than the step. One calculator jumped between all these structures, which is the likely cause of any warning on its trajectory's energy.", "known_errors": ["Against 15 barriers of small molecules on Ru, Rh, Ir and NiAl, derived from measurements (three are those of functionals that match molecular beams, one of them RPBE), the mean absolute error was 0.41 eV (46% of the mean size) in rev-vdW-DF2, 0.50 (55%) in r²SCAN+rVV10, 0.35 (39%) in optB88-vdW and 0.16 (18%) in RPBE. On average rev-vdW-DF2 put the 7 from the gas 0.56 eV (77%) too low, the 5 splittings on the surface 0.29 eV (31%) too low and the 3 recombinations 0.28 eV (22%) too high. In rev-vdW-DF2, 29 differences between them of over 0.2 eV (0.87 on average) were 58% off, and 86% had the right sign. So rev-vdW-DF2 missed our pass mark (0.2 eV and 25%, with differences under 50% off and 85% right in sign). RPBE met it. Trends between faces are barely tested. No measured case had a halogen, a precursor or a large ligand, or was on Mo or a silicide.", "A random 162 steps were searched again on PET-MAD alone, about three times as hard and from another seed. In rev-vdW-DF2 its top was over 0.1 eV lower (about 14% of a typical barrier) in 24, and that much higher in 11. Only 10 of the lower ones were converged saddles that lead to the products, and those were at most 0.5 eV lower.", "As a test of the program alone, VASP made r²SCAN+rVV10 single points on the same structures for 1099 steps of smaller fragments without spin. Its barriers differed from our DFT code's by a mean 0.004 eV (0.6% of their mean size), and by at most 0.03."], "outcome": "The top is a saddle that was converged on DFT's forces, with a negative curvature along its mode. DFT relaxations from its two sides gave the structures before and after it. Those could stop at 0.05 eV/Å, so either may be a shelf and no true minimum.", "top_above_the_reactants_eV": {"rev-vdW-DF2": 0.91, "r²SCAN+rVV10": 0.99, "optB88-vdW": 0.91, "RPBE": 1.08, "range": "0.17 eV, 17% of their mean size (0.08 eV without RPBE)"}, "top_above_the_free_molecule_eV": {"rev-vdW-DF2": -0.07, "r²SCAN+rVV10": -0.04, "optB88-vdW": -0.09, "RPBE": 0.73, "range": "0.82 eV, 353% of their mean size (0.05 eV without RPBE)", "signs": "differ, but only by RPBE's"}, "reaction_energy_eV": {"rev-vdW-DF2": -0.22, "r²SCAN+rVV10": -0.25, "optB88-vdW": -0.21, "RPBE": 0.14, "range": "0.39 eV, 190% of their mean size (0.04 eV without RPBE)", "signs": "differ, but only by RPBE's"}, "rates": {"about": "By transition-state theory, at kT/h over the highest in free energy of the top and the two sides, with no tunnelling, diffusion or count of equivalent paths. Where two fragments meet, a constant is per site, and is to be multiplied by both coverages. The adsorbate's atoms vibrate harmonically on a rigid slab, with imaginary modes and those under 50 cm⁻¹ raised to that, which understates the entropy of what is loosely bound.", "°C": [200, 300, 400], "forward": {"rev-vdW-DF2_zero_point_change_to_the_top_eV": -0.23, "rev-vdW-DF2_prefactor_over_the_top_at_300_°C_per_s": "2.1e+12", "log10_rate_constant_per_s": {"rev-vdW-DF2": [5.1, 6.4, 7.3], "r²SCAN+rVV10": [4.2, 5.7, 6.7], "optB88-vdW": [5.0, 6.3, 7.3], "RPBE": [3.2, 4.9, 6.0], "range": [1.9, 1.5, 1.3], "range_without_RPBE": [0.9, 0.7, 0.6]}}, "backward": {"rev-vdW-DF2_zero_point_change_to_the_top_eV": -0.08, "rev-vdW-DF2_prefactor_over_the_top_at_300_°C_per_s": "2.5e+13", "log10_rate_constant_per_s": {"rev-vdW-DF2": [2.2, 4.2, 5.6], "r²SCAN+rVV10": [0.9, 3.2, 4.8], "optB88-vdW": [2.2, 4.3, 5.7], "RPBE": [4.1, 5.8, 7.0], "range": [3.2, 2.6, 2.2], "range_without_RPBE": [1.3, 1.1, 0.9]}}, "from_the_gas": {"about": "Of an ideal gas that is trapped at every collision, and then either leaves or takes this step, on 15 sites a nm².", "collisions_per_site_and_s_at_10_Pa": [12000.0, 11000.0, 10000.0], "log10_chance_per_collision": {"rev-vdW-DF2": [-2.2, -2.5, -2.6], "r²SCAN+rVV10": [-2.5, -2.7, -2.8], "optB88-vdW": [-2.0, -2.3, -2.4], "RPBE": [-10.7, -9.5, -8.6], "range": [8.7, 7.2, 6.2], "range_without_RPBE": [0.5, 0.4, 0.4]}}}, "in_rev-vdW-DF2": {"apart": {"HN(CH3)2*": "N to 1 Si", "N(CH3)2*": "N to 1 Si and 1 Ti", "H*": "H to 1 Si and 1 Ti"}, "along_the_path": {"before": {"eV_against_the_top_on_the_structures_mesh": -0.9, "parting_N5–H6_Å": 1.03, "bonded": "N to 1 Si"}, "top": {"eV_against_the_top_on_the_structures_mesh": 0.0, "parting_N5–H6_Å": 1.52, "bonded": "N to 1 Si; H to 1 Si"}, "after": {"eV_against_the_top_on_the_structures_mesh": -0.81, "parting_N5–H6_Å": 3.08, "bonded": "N to 1 Si; H to 1 Si and 1 Ti"}}, "at_the_top": {"bonds_to_the_slab_Å": {"N5–Si(s)": [1.88], "H6–Si(s)": [1.86]}, "own_bonds_Å": {"C1–N5": 1.47, "N5–C7": 1.47}, "bader_charge_e": -0.6, "bader_charges_e": {"C1": 0.3, "N5": -1.26, "C7": 0.31}, "work_function_eV": {"clean": 4.68, "with_it": 4.13}, "largest_move_of_a_slab_atom_Å": 0.24, "wavenumbers_cm-1": "1240i 73 106 113 194 215 247 258 371 481 872 877 994 1023 1076 1130 1133 1207 1381 1406 1418 1431 1434 1449 2908 2910 2965 2971 3008 3011", "structure_Å": "C1 0.00 0.00 2.39; H2 0.83 0.00 1.67; H3 0.13 0.85 3.08; H4 0.03 -0.94 2.97; N5 -1.28 0.10 1.67; H6 -1.31 -1.09 0.74; C7 -2.42 0.05 2.60; H8 -2.36 0.87 3.34; H9 -2.42 -0.91 3.13; H10 -3.36 0.14 2.04; Si(s) -1.35 1.28 0.21; Si(s) -0.75 -2.34 -0.52"}}, "notes": ["No barrier was sought between the gas and its adsorbed state."], "run_times": ["a search for a fragment's poses with the learned potential PET-MAD (82 atoms): 412 s on 16 vCPUs (AMD EPYC).", "a search for a step's saddles with the learned potential PET-MAD (82 atoms): 481 s on 16 vCPUs (AMD EPYC).", "rev-vdW-DF2 search for a saddle and its ends in our DFT code, with the learned potential PET-MAD choosing the steps, 2 runs (82 atoms): 465 to 829 s each on 16 vCPUs (AMD EPYC).", "rev-vdW-DF2 relaxation of a slab in our DFT code (72 atoms): 25 s on 16 vCPUs (AMD EPYC).", "rev-vdW-DF2 single point on a slab in our DFT code, with a search for lower electronic states, 3 runs (72 to 82 atoms): 14 to 306 s each on 16 vCPUs (AMD EPYC).", "r²SCAN+rVV10 single point on a slab in our DFT code, with a search for lower electronic states, 2 runs (72 to 82 atoms): 85 to 151 s each on 16 vCPUs (AMD EPYC).", "optB88-vdW single point on a slab in our DFT code, with a search for lower electronic states, 2 runs (72 to 82 atoms): 27 to 70 s each on 16 vCPUs (AMD EPYC).", "RPBE single point on a slab in our DFT code, with a search for lower electronic states, 2 runs (72 to 82 atoms): 19 to 39 s each on 16 vCPUs (AMD EPYC).", "searches for saddles and their ends with a learned potential, and not DFT (82 atoms): 7 s on one shared H100.", "rev-vdW-DF2 force constants of an adsorbate by finite differences in our DFT code, 2 runs (82 atoms): 483 to 502 s each on 16 vCPUs (AMD EPYC)."]}